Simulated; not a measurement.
{"formula": "CuTi2(PO4)3", "space_group": "R-3c", "property": "band gap under pressure", "method": {"name": "r²SCAN, from cells of slightly less and more volume with the shape and atoms relaxed, at 0 K", "program": "dft", "known_error": "In our tests of r²SCAN on nine mostly stiff crystals without moments, the gap's dE/d ln V was on average 1.0 eV from the measured one and its dE/dP 7 meV per GPa, though a soft crystal's error per GPa can be many times that."}, "notes": ["The remaining notes are on the crystal's structure and ground state.", "r²SCAN binds monovalent Cu in oxides too weakly against divalent Cu and the metal, by about 0.1 eV for each Cu atom in our test against measurement. So it makes Cu₂O unstable against CuO and Cu, though the real one is stable.", "r²SCAN puts Cu's and Ag's filled d levels too high, so such a compound's gap is typically 0.8 to 1.5 eV too narrow, and can close."], "values": {"gap_slope_with_pressure_meV_per_GPa": -10.5, "gap_slope_with_log_volume_eV": 1.33, "least_direct_gap_slope_with_log_volume_eV": 1.48, "hydrostatic_bulk_modulus_GPa": 128}, "structure": {"cell": {"a": 8.572, "c": 20.879}, "sites": [["Cu", "6b", 0, 0, 0], ["Ti", "12c", 0, 0, 0.1407], ["P", "18e", 0.2891, 0, 0.25], ["O", "36f", 0.0026, 0.1885, 0.19], ["O", "36f", 0.024, 0.1892, 0.9194]], "relaxed_in": "r²SCAN", "starting_structure": "a calculated one from the Materials Project"}, "ground_state": {"method": "r²SCAN", "program": "dft", "energy_above_hull_meV_per_atom": 13, "band_gap_eV": 0.67, "magnetic_order": "none"}, "notes_on_the_results": {"notes": ["With 2% less and more volume (steps of 0.02 in ln V), and the shape and atoms relaxed, the pressure changes by +2.68 and −2.42 GPa, which is a bulk modulus of 128 GPa. Each 1% of volume changes a by 0.24% and c by 0.53%.", "The r²SCAN gap changes by −26 meV when squeezed and by +28 meV when stretched, so dE/d ln V is 1.33 eV and dE/dP is −10.5 meV per GPa.", "The least direct gap changes by −28 meV when squeezed and by +31 meV when stretched, so its dE/d ln V is 1.48 eV and its dE/dP is −11.6 meV per GPa."]}, "run_times": {"this_property": ["r²SCAN relaxation in a fixed cell, 5 runs (36 atoms, 108 k-points): from 17 s (3 steps) to 34 s (7 steps) on 16 vCPUs (AMD EPYC), summing to 2.2 min.", "r²SCAN single point with band energies, 3 runs (36 atoms, 4×4×4 k-mesh): from 11 s (bands at 25 k-points) to 19 s (bands at 26 k-points) on 16 vCPUs (AMD EPYC), summing to 45 s.", "Together these used 47 vCPU-minutes."]}}